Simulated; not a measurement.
{"formula": "Cs2YbFe(CN)6", "space_group": "Fm-3m", "property": "band gap under pressure", "method": {"name": "r²SCAN, from cells of slightly less and more volume with the shape and atoms relaxed, at 0 K", "program": "dft", "known_error": "In our tests of r²SCAN on nine mostly stiff crystals without moments, the gap's dE/d ln V was on average 1.0 eV from the measured one and its dE/dP 7 meV per GPa, though a soft crystal's error per GPa can be many times that."}, "notes": ["The slopes leave out spin–orbit coupling, which can change them.", "The remaining notes are on the crystal's structure and ground state.", "r²SCAN binds trivalent Yb too weakly, by about 0.6 eV for each Yb atom beyond its usual error, and divalent YbCl₂ by 0.4, in our tests against measurement.", "r²SCAN puts ytterbium's filled 4f states too high, so the real gap may be much wider than r²SCAN's.", "With spin–orbit coupling a gap in r²SCAN is usually too narrow, so it needn't be nearer the real one than the gap without."], "caution": "Some of these results are doubtful; see the notes after them.", "structure": {"cell": {"a": 10.825}, "sites": [["Cs", "8c", 0.25, 0.25, 0.25], ["Yb", "4a", 0, 0, 0], ["Fe", "4b", 0.5, 0.5, 0.5], ["C", "24e", 0.327, 0, 0], ["N", "24e", 0.2188, 0, 0]], "relaxed_in": "r²SCAN", "starting_structure": "a calculated one from the Open Quantum Materials Database"}, "values": {"gap_slope_with_pressure_meV_per_GPa": -20.1, "gap_slope_with_log_volume_eV": 0.97, "least_direct_gap_slope_with_log_volume_eV": 0.94, "hydrostatic_bulk_modulus_GPa": 48.4}, "ground_state": {"method": "r²SCAN", "program": "dft", "energy_above_hull_meV_per_atom": 0, "band_gap_eV": 0.97, "band_gap_with_spin_orbit_eV": 0.55, "magnetic_order": "none"}, "notes_on_the_results": {"notes": ["With 2% less and more volume (steps of 0.02 in ln V), and the shape and atoms relaxed, the pressure changes by +1.02 and −0.91 GPa, which is a bulk modulus of 48.4 GPa.", "The r²SCAN gap changes by −18 meV when squeezed and by +21 meV when stretched, so dE/d ln V is 0.97 eV and dE/dP is −20.1 meV per GPa.", "The least direct gap changes by −17 meV when squeezed and by +21 meV when stretched, so its dE/d ln V is 0.94 eV and its dE/dP is −19.4 meV per GPa.", "A slope of under 1 eV in the volume is within the method's error, so even its sign is unsure."]}, "run_times": {"this_property": ["r²SCAN relaxation in a fixed cell, 3 runs (16 atoms, 5×5×5 k-mesh): from 7 s (1 step) to 15 s (4 steps) on 16 vCPUs (Intel Xeon), summing to 33 s.", "r²SCAN single point with band energies, 3 runs (16 atoms, 4×4×4 k-mesh, bands at 9 k-points): 11 to 12 s each on 4 vCPUs (Intel Xeon), summing to 35 s.", "Together these used 11 vCPU-minutes."]}}